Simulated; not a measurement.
{"formula": "RbKWS4", "space_group": "P2_1/m", "property": "effective masses", "method": {"name": "r²SCAN+rVV10 without spin–orbit coupling or phonons, as the bare bands' conductivity masses, averaged over each edge's carriers at 300 K", "program": "The DFT code and BoltzTraP2 26.3.1", "known_error": "In our tests against HSE06 with spin–orbit coupling, r²SCAN's mean masses were 8% off for the electrons of 12 semiconductors and 13% off for the holes of nine, which were mostly too light."}, "notes": ["A carrier's mass is the harmonic mean over directions.", "The distance to the next band is the least at one k-point, among the states within 0.1 eV of the edge.", "Coordinates of k are in the reciprocal axes of the conventional cell.", "The remaining notes are on the crystal's structure and ground state.", "The gap in r²SCAN+rVV10 is typically 20 to 30% too narrow, by our tests."], "values": {"electron_mass_mₑ": 1.9, "electron_masses_by_direction_mₑ": {"along b": 0.8, "at 14° from the normal to the ab plane": 3.6, "at 14° from a": 15}, "electron_density_of_states_mass_mₑ": 3.9, "effective_density_of_conduction_states_at_300_K_per_cm3": 2e+20, "conduction_bottom_at": "near k = (0.17, 0, −0.23)", "distance_to_the_next_conduction_band_eV": 0.05, "hole_mass_mₑ": 1.3, "hole_masses_by_direction_mₑ": {"along b": 0.71, "at 3° from a": 1.3, "at 3° from the normal to the ab plane": 29}, "hole_density_of_states_mass_mₑ": 2.7, "effective_density_of_valence_states_at_300_K_per_cm3": 1.1e+20, "valence_top_at": "zone-boundary point k = (0.5, 0, 0)", "distance_to_the_next_valence_band_eV": 0.0}, "structure": {"cell": {"a": 6.486, "b": 6.897, "c": 9.627, "beta": 111.09}, "sites": [["Rb", "2e", 0.1298, 0.25, 0.392], ["K", "2e", 0.3007, 0.25, 0.9882], ["W", "2e", 0.6687, 0.25, 0.7758], ["S", "2e", 0.8266, 0.25, 0.0211], ["S", "2e", 0.9178, 0.25, 0.6706], ["S", "4f", 0.4574, -0.0053, 0.7055]], "relaxed_in": "r²SCAN+rVV10", "starting_structure": "a calculated one from the Alexandria database"}, "ground_state": {"method": "r²SCAN+rVV10", "program": "dft", "energy_above_hull_meV_per_atom": 1, "magnetic_order": "none"}, "run_times": {"this_property": ["r²SCAN+rVV10 single point with band energies, 5 runs (14 atoms, 24 k-points): from 11 s (bands at 48 k-points) to 30 s (bands at 320 k-points) on 16 vCPUs (Intel Xeon), summing to 1.7 min.", "r²SCAN+rVV10 single point with band energies (14 atoms, 24 k-points, bands at 1 k-point): 13 s on 4 vCPUs (Intel Xeon).", "BoltzTraP2, band interpolation and Boltzmann transport (14 atoms, 8 bands, 543 irreducible k-points): 6 s on 4 vCPUs (AMD EPYC).", "Together these used 29 vCPU-minutes."]}}